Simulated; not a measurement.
{"formula": "C9H11N3O4", "space_group": "P2_1", "property": "Bader charges", "method": {"name": "r²SCAN+rVV10, with Bader's analysis of the density", "program": "our DFT code", "known_error": "In our tests on over 100 crystals, our DFT code's and VASP's mean charges of an element differed by 0.01 e in the median, and by about 0.3 e at most, in perchlorates, where our DFT code's match a calculation with all the electrons."}, "notes": ["Sites are numbered by element in the order of the structure's list, and are given only where an element's atoms differ by 0.05 e or more.", "A Bader charge is not an oxidation state: in a salt it's usually smaller, and in an alloy it also counts how the atoms share the space.", "Our own script averages the atoms' charges, and gives any maximum of the density on a bond between two like atoms of a non-metal or metalloid to those atoms.", "The remaining notes are on the crystal's structure and ground state.", "In a crystal of molecules, the gap in r²SCAN+rVV10 was typically 35 to 45% narrower than by G₀W₀ in our tests."], "values": {"mean_charges_e": {"C": 0.6, "H": 0.33, "O": -1.26, "N": -1.33}, "charges_of_unlike_sites_e": {"C1": 1.73, "C2": -0.03, "C3": 1.69, "C4": -0.04, "C5": 0.99, "C6": 1.08, "C7": 0.03, "C8": -0.03, "C9": 0.01, "H1": 0.67, "H2": 0.09, "H3": 0.46, "H4": 0.5, "H5": 0.09, "H6": 0.54, "H7": 0.5, "H8": 0.1, "H9": 0.09, "H10": 0.09, "H11": 0.47, "N1": -1.28, "N2": -1.38, "N3": -1.31}, "mean_basin_volumes_Å3": {"C": 8.5, "H": 4.1, "O": 17.2, "N": 14.5}}, "structure": {"cell": {"a": 3.611, "b": 13.386, "c": 9.903, "beta": 101.5}, "sites": [["C", "2a", 0.0019, -0.0033, 0.268], ["C", "2a", -0.0213, 0.3465, 0.5886], ["C", "2a", 0.0208, 0.2885, 0.4656], ["C", "2a", 0.0682, 0.4427, 0.6074], ["C", "2a", 0.2869, 0, 0.8686], ["C", "2a", 0.3673, 0.1619, 0.9726], ["C", "2a", 0.3958, 0.0352, 0.751], ["C", "2a", 0.5073, 0.6356, 0.253], ["C", "2a", 0.5218, 0.7, 0.1449], ["H", "2a", 0.0589, 0.6539, 0.6132], ["H", "2a", 0.1335, 0.8073, 0.3327], ["H", "2a", 0.0682, 0.8908, 0.9693], ["H", "2a", 0.066, 0.8675, 0.7988], ["H", "2a", 0.1788, 0.4851, 0.5306], ["H", "2a", 0.2013, 0.031, 0.0617], ["H", "2a", 0.2576, 0.1823, 0.1649], ["H", "2a", 0.4178, 0.6632, 0.3443], ["H", "2a", 0.41, 0.9842, 0.6675], ["H", "2a", 0.4533, 0.7786, 0.149], ["H", "2a", 0.4538, 0.2847, 0.0936], ["O", "2a", 0.0983, 0.6961, 0.5291], ["O", "2a", 0.0707, 0.947, 0.1685], ["O", "2a", -0.0022, 0.0916, 0.2703], ["O", "2a", 0.1558, 0.3228, 0.3709], ["N", "2a", 0.1911, 0.9032, 0.8873], ["N", "2a", 0.2831, 0.0632, 0.9754], ["N", "2a", 0.3271, 0.2168, 0.0818]], "relaxed_in": "r²SCAN+rVV10", "starting_structure": "a measured one from the Crystallography Open Database"}, "ground_state": {"method": "r²SCAN+rVV10", "program": "our DFT code", "energy_above_hull_meV_per_atom": 163, "magnetic_order": "none"}, "notes_on_the_results": {"notes": ["The remaining notes are on the crystal's structure and ground state.", "Its volume ends 7% smaller than in the measured structure from which it began. The calculation leaves out thermal and zero-point expansion."]}, "run_times": {"this_property": ["Our DFT code, r²SCAN+rVV10 single point with Bader charges (54 atoms, 80 k-points): 36 s on 16 vCPUs (AMD EPYC)."]}}